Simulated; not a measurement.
{"formula": "OsI2F6", "space_group": "P-1", "property": "Mössbauer parameters", "of": {"nucleus": "189Os"}, "method": {"name": "r²SCAN+rVV10", "program": "dft", "known_error": "These runs use the DFT code's usual PAW data, as the ground state did."}, "notes": ["The parameters are for atoms at rest. Velocities are for the γ ray of 36.2 keV. The coupling is eQVzz, for the ground level's tabulated quadrupole moment Q of +860 mb (Stone, IAEA, INDC(NDS)-0833, 2021).", "The hyperfine field rests on the calculated magnetic order, leaves out its orbital and dipolar parts, which can be as large, and isn't given as a value. It has hardly been tested at this nucleus, and may be several times off.", "The isomer shift is against a source of ¹⁸⁹Ir, from the density at the nucleus by a straight line that is fitted to the measured shifts of 5 sites. So few sites, none of them in an alloy, make the known error itself unsure, and three of them are complex ions, which we calculated in salts of our own choice. We haven't compared this nucleus's calculated couplings with measured ones.", "Spin–orbit coupling is left out, which can move the gradients at and beside Os and I. In our tests it moved some heavy elements' by next to nothing, and Bi's in Bi₂Se₃ by over half.", "The gradients are those of the magnetic state, whose order, uneven filling of the orbitals or slight distortion can give a site a gradient or an asymmetry that the structure's symmetry forbids.", "The gradient at Os depends on how its open d shell is filled, which spin–orbit coupling, left out here, can change. In our tests on four salts of Fe with nearly degenerate d orbitals, the splittings were mostly 1.6 to 3 times too large.", "The remaining notes are on the crystal's structure and ground state.", "Without a U, the gap in r²SCAN+rVV10 of a compound with moments on an open d shell can be several times too narrow.", "The magnetic orders were compared without spin–orbit coupling, which is strong on Os, and can change which is lowest.", "r²SCAN+rVV10 can choose the wrong magnetic order, or give one to a crystal that really has none."], "structure": {"cell": {"a": 5.644, "b": 7.86, "c": 8.142, "alpha": 76.45, "beta": 78.68, "gamma": 80.77}, "sites": [["Os", "2i", 0.0637, 0.2025, 0.1801], ["I", "2i", 0.3875, 0.6135, 0.2655], ["I", "2i", 0.3772, 0.2525, 0.5607], ["F", "2i", 0.0571, 0.6655, 0.0168], ["F", "2i", 0.0764, 0.6231, 0.6915], ["F", "2i", 0.1892, 0.0724, 0.3796], ["F", "2i", 0.2204, 0.9095, 0.7489], ["F", "2i", 0.2185, 0.0271, 0.0612], ["F", "2i", 0.3467, 0.3193, 0.1183]], "relaxed_in": "r²SCAN+rVV10", "starting_structure": "a guess, made by putting other elements into another crystal's structure, and relaxing or resizing it with learned potentials"}, "values": {"sites": {"Os": {"isomer_shift_mm_per_s": 0.21, "quadrupole_coupling_mm_per_s": 2.84, "Vzz_1e21_V_per_m2": 3.99, "asymmetry": 0.73, "Vzz_axis": "at 79° to its shortest bond (to F)", "contact_hyperfine_field_T": null}}}, "ground_state": {"method": "r²SCAN+rVV10", "program": "dft", "energy_above_hull_meV_per_atom": 0, "magnetic_order": "antiferromagnetic"}, "notes_on_the_results": {"notes": ["At Os the calculation gives a contact hyperfine field of size 132.2 T.", "By Löwdin's projections in the DFT code, Os's d orbitals hold 5.35 electrons, and dxy + dx²−y² − (dxz + dyz)/2 − dz² is 0.00, with z along the axis of Vzz. These counts move charge from anions to cations, so they compare only between sites with like neighbours, and to about 0.03 electron. A positive imbalance makes Vzz more positive, but uneven p orbitals, which aren't counted, often outweigh it."]}, "run_times": {"this_property": ["r²SCAN+rVV10 single point with electric field gradients (18 atoms, 144 k-points, spin-polarised): 2.2 min on 16 vCPUs (Intel Xeon).", "r²SCAN+rVV10 single point (18 atoms, 144 k-points, spin-polarised): 4.7 min on 16 vCPUs (Intel Xeon).", "Together these used 1.9 vCPU-hours."]}}